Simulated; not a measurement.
{"formula": "CuAl2O4", "space_group": "Fd-3m", "property": "formation and cohesive energy", "units": {"formation energy": "eV per atom", "cohesive energy": "eV per atom"}, "notes": ["These energies are for 0 K, without zero-point motion, and without spin–orbit coupling unless their method names it.", "The starting structure is a calculated one from the Materials Project, with 14 atoms in the primitive cell.", "It is calculated as a normal spinel, with all the Cu on the tetrahedral sites. Real samples are partly inverted.", "The ground states with a U are in r²SCAN+U (U = 3 eV on Cu).", "Each ground state has the lowest of a few collinear magnetic orders, which needn't be the real crystal's.", "A method without structure_from relaxed the crystal itself. Its time sums all of its runs on this crystal, with any search of magnetic orders. A method with structure_from starts from that ground state, whose runs its time leaves out, and so does one with relaxed_again_from, which then relaxes the crystal by its own method. Runs on elements and free atoms, which many crystals share, are mostly left out too. Machines differ, so like runs' times can differ severalfold. K-points are counted before symmetry."], "notes_on_several_methods": [{"methods": ["LDA", "BLYP", "PBE", "PBEsol", "revPBE", "RPBE", "BEEF-vdW", "optB86b-vdW", "optB88-vdW", "PBE+D3", "rev-vdW-DF2", "revPBE+D3", "rVV10", "vdW-DF-cx", "vdW-DF2", "vdW-DF3-opt2", "revTPSS", "r²SCAN in ABINIT 10.8.3"], "note": "The ground state's runs didn't search the filling of the open d or f shell, so a state of lower energy, perhaps with a gap, may have been missed."}], "calculated": {"learned potentials": [{"method": "MACE-MPA-0 (a learned potential that was trained on PBE), at its own relaxed structure and not DFT's", "program": "UPET 0.3.1; MACE 0.3.16; ASE 3.30", "values": {"formation energy": -2.212}, "vCPU_hours": 0.53, "longest_run": "The learned potentials MACE-MPA-0, PET-MAD, PET-OMat and PET-OMATPES, relaxation in each (56 atoms): 98 s on 4 vCPUs (AMD EPYC)", "time_is_shared_with": ["PET-OMATPES", "PET-OMat"]}, {"method": "PET-OMat (a learned potential that was trained on PBE), at its own relaxed structure and not DFT's", "program": "UPET 0.3.1; MACE 0.3.16; ASE 3.30", "values": {"formation energy": -2.256}, "vCPU_hours": 0.53, "longest_run": "The learned potentials MACE-MPA-0, PET-MAD, PET-OMat and PET-OMATPES, relaxation in each (56 atoms): 98 s on 4 vCPUs (AMD EPYC)", "time_is_shared_with": ["PET-OMATPES", "MACE-MPA-0"]}, {"method": "PET-OMATPES (a learned potential that was trained on r²SCAN), at its own relaxed structure and not DFT's", "program": "UPET 0.3.1; MACE 0.3.16; ASE 3.30", "values": {"formation energy": -2.528}, "vCPU_hours": 0.53, "longest_run": "The learned potentials MACE-MPA-0, PET-MAD, PET-OMat and PET-OMATPES, relaxation in each (56 atoms): 98 s on 4 vCPUs (AMD EPYC)", "time_is_shared_with": ["PET-OMat", "MACE-MPA-0"]}], "the local density approximation": [{"method": "LDA", "program": "our DFT code", "notes": ["Its PAW files were made for PBE, and in tests two programs' LDA formation energies typically differed by 0.01 eV per atom, and by 0.02 in oxides."], "values": {"formation energy": -2.591}, "magnetic_order": "ferromagnetic", "vCPU_hours": 0.33, "longest_run": "Our DFT code, LDA single point (14 atoms, 9×9×9 k-mesh, spin-polarised): 26 s on 4 vCPUs (Intel Xeon)"}], "GGAs": [{"method": "BLYP", "program": "our DFT code", "values": {"formation energy": -2.406}, "magnetic_order": "ferromagnetic", "vCPU_hours": 0.55, "longest_run": "Our DFT code, BLYP single point (56 atoms, 32 k-points, spin-polarised, light settings): 52 s on 16 vCPUs (Intel Xeon)"}, {"method": "PBE", "program": "VASP 6.6.1", "values": {"formation energy": -2.231}, "magnetic_order": "ferromagnetic"}, {"method": "PBE", "program": "our DFT code", "values": {"formation energy": -2.227}, "magnetic_order": "ferromagnetic", "vCPU_hours": 0.36, "longest_run": "Our DFT code, PBE single point (14 atoms, 9×9×9 k-mesh, spin-polarised): 35 s on 4 vCPUs (Intel Xeon)"}, {"method": "PBEsol", "program": "our DFT code", "values": {"formation energy": -2.311}, "magnetic_order": "ferromagnetic", "vCPU_hours": 0.41, "longest_run": "Our DFT code, PBEsol single point (28 atoms, 108 k-points, spin-polarised, light settings): 38 s on 4 vCPUs (Intel Xeon)"}, {"method": "PBEsol", "program": "VASP 6.6.1", "values": {"formation energy": -2.322}, "magnetic_order": "ferromagnetic"}, {"method": "revPBE", "program": "our DFT code", "values": {"formation energy": -2.074}, "magnetic_order": "ferromagnetic", "vCPU_hours": 0.38, "longest_run": "Our DFT code, revPBE single point (14 atoms, 9×9×9 k-mesh, spin-polarised): 40 s on 4 vCPUs (Intel Xeon)"}, {"method": "RPBE", "program": "our DFT code", "values": {"formation energy": -2.059}, "magnetic_order": "ferromagnetic", "vCPU_hours": 0.3, "longest_run": "Our DFT code, RPBE single point (14 atoms, 9×9×9 k-mesh, spin-polarised): 45 s on 4 vCPUs (Intel Xeon)"}], "GGAs with dispersion forces": [{"method": "BEEF-vdW", "program": "VASP 6.6.1", "values": {"formation energy": -2.259}, "magnetic_order": "ferromagnetic"}, {"method": "optB86b-vdW", "program": "VASP 6.6.1", "values": {"formation energy": -2.435}, "magnetic_order": "ferromagnetic"}, {"method": "optB88-vdW", "program": "VASP 6.6.1", "values": {"formation energy": -2.535}, "magnetic_order": "ferromagnetic"}, {"method": "PBE+D3", "program": "our DFT code", "values": {"formation energy": -2.274}, "magnetic_order": "ferromagnetic", "vCPU_hours": 0.3, "longest_run": "Our DFT code, PBE+D3 single point (14 atoms, 9×9×9 k-mesh, spin-polarised): 27 s on 4 vCPUs (Intel Xeon)"}, {"method": "rev-vdW-DF2", "program": "VASP 6.6.1", "values": {"formation energy": -2.428}, "magnetic_order": "ferromagnetic"}, {"method": "revPBE+D3", "program": "our DFT code", "values": {"formation energy": -2.17}, "magnetic_order": "ferromagnetic", "vCPU_hours": 0.48, "longest_run": "Our DFT code, revPBE+D3 single point (14 atoms, 9×9×9 k-mesh, spin-polarised): 36 s on 4 vCPUs (Intel Xeon)"}, {"method": "rVV10", "program": "VASP 6.6.1", "values": {"formation energy": -2.432}, "magnetic_order": "ferromagnetic"}, {"method": "vdW-DF-cx", "program": "VASP 6.6.1", "values": {"formation energy": -2.379}, "magnetic_order": "ferromagnetic"}, {"method": "vdW-DF2", "program": "VASP 6.6.1", "values": {"formation energy": -2.577}, "magnetic_order": "ferromagnetic"}, {"method": "vdW-DF3-opt2", "program": "VASP 6.6.1", "values": {"formation energy": -2.462}, "magnetic_order": "ferromagnetic"}, {"method": "BEEF-vdW, with its ensemble's spread", "program": "VASP 6.6.1", "relaxed_again_from": "r²SCAN", "magnetic_order_of_its_ground_state": "antiferromagnetic, undecided", "uncertainty_of_the_calculation": {"formation energy": 0.32}, "values": {"formation energy": -2.256}}], "meta-GGAs": [{"method": "LAK", "program": "VASP 6.6.1", "values": {"formation energy": -2.542}, "magnetic_order": "ferromagnetic, undecided"}, {"method": "MS2", "program": "VASP 6.6.1", "values": {"formation energy": -2.389}, "magnetic_order": "antiferromagnetic"}, {"method": "revTPSS", "program": "VASP 6.6.1", "notes": ["In our tests this functional took one or more elements, which it isn't run on, to energies that seem too low by over 0.1 eV per atom. A compound could do the same."], "values": {"formation energy": -2.278}, "magnetic_order": "ferromagnetic"}, {"method": "r²SCAN", "program": "our DFT code", "values": {"formation energy": -2.509, "cohesive energy": 5.72}, "magnetic_order": "antiferromagnetic, undecided", "vCPU_hours": 1.1, "longest_run": "Our DFT code, r²SCAN single point (14 atoms, 5×5×5 k-mesh, spin-polarised, light settings): 27 s on 4 vCPUs (AMD EPYC)"}, {"method": "r²SCAN", "program": "VASP 6.6.1", "values": {"formation energy": -2.533, "cohesive energy": 5.72}, "magnetic_order": "antiferromagnetic"}, {"method": "r²SCAN", "program": "ABINIT 10.8.3", "notes": ["With this program's PAW files, the formation energies of some oxides, nitrides and fluorides lay 0.04 to 0.07 eV per atom from another program's in tests."], "values": {"formation energy": -2.492}, "magnetic_order": "antiferromagnetic, undecided"}, {"method": "r²SCAN+D3", "program": "our DFT code", "values": {"formation energy": -2.543}, "magnetic_order": "antiferromagnetic", "vCPU_hours": 2.8, "longest_run": "Our DFT code, r²SCAN+D3 relaxation (56 atoms, 180 k-points, spin-polarised, 5 steps): 1.9 min on 16 vCPUs (AMD EPYC)"}, {"method": "r²SCAN+D4", "program": "our DFT code", "values": {"formation energy": -2.559}, "magnetic_order": "antiferromagnetic", "vCPU_hours": 3.5, "longest_run": "Our DFT code, r²SCAN+D4 relaxation (56 atoms, 80 k-points, spin-polarised, 11 steps): 2.9 min on 16 vCPUs (AMD EPYC)"}, {"method": "r²SCAN+rVV10", "program": "our DFT code", "values": {"formation energy": -2.567, "cohesive energy": 5.86}, "magnetic_order": "antiferromagnetic", "vCPU_hours": 3.0, "longest_run": "Our DFT code, r²SCAN+rVV10 relaxation (56 atoms, 80 k-points, spin-polarised, 5 steps): 2.0 min on 16 vCPUs (Intel Xeon)"}, {"method": "SCAN", "program": "VASP 6.6.1", "values": {"formation energy": -2.571}, "magnetic_order": "antiferromagnetic, undecided"}], "functionals with a Hubbard U": [{"method": "r²SCAN+U", "program": "our DFT code", "is_fitted_to_such_measurements": true, "notes": ["The reference energies of O₂, F₂, Cl₂ and each metal with a U, and most values of U, were fitted to measured formation enthalpies, which may have included this crystal's."], "values": {"formation energy": -2.617}, "magnetic_order": "antiferromagnetic", "vCPU_hours": 0.87, "longest_run": "Our DFT code, r²SCAN+U relaxation (14 atoms, 5×5×5 k-mesh, spin-polarised, 11 steps): 1.8 min on 4 vCPUs (Intel Xeon Platinum 8488C)"}], "hybrid functionals": [{"method": "B3LYP", "program": "our DFT code", "values": {"formation energy": -2.59}, "magnetic_order": "antiferromagnetic", "vCPU_hours": 3.7, "longest_run": "Our DFT code, B3LYP relaxation (28 atoms, 32 k-points, spin-polarised, 8 steps): 2.0 min on 16 vCPUs (AMD EPYC)"}, {"method": "HSE06", "program": "our DFT code", "values": {"formation energy": -2.42}, "magnetic_order": "antiferromagnetic", "vCPU_hours": 3.6, "longest_run": "Our DFT code, HSE06 single point (28 atoms, 32 k-points, spin-polarised): 2.6 min on 16 vCPUs (Intel Xeon)"}, {"method": "HSE06+D3", "program": "our DFT code", "values": {"formation energy": -2.452}, "magnetic_order": "antiferromagnetic", "vCPU_hours": 3.7, "longest_run": "Our DFT code, HSE06+D3 relaxation (28 atoms, 32 k-points, spin-polarised, 7 steps): 2.7 min on 16 vCPUs (AMD EPYC)"}, {"method": "HSEsol", "program": "our DFT code", "values": {"formation energy": -2.497}, "magnetic_order": "antiferromagnetic", "vCPU_hours": 5.7, "longest_run": "Our DFT code, HSEsol relaxation (28 atoms, 32 k-points, spin-polarised, 5 steps): 7.0 min on 16 vCPUs (AMD EPYC)"}, {"method": "PBE0", "program": "our DFT code", "values": {"formation energy": -2.436}, "magnetic_order": "antiferromagnetic", "vCPU_hours": 3.7, "longest_run": "Our DFT code, PBE0 single point (28 atoms, 32 k-points, spin-polarised): 2.2 min on 16 vCPUs (Intel Xeon)"}, {"method": "r²SCAN0", "program": "our DFT code", "values": {"formation energy": -2.662}, "magnetic_order": "antiferromagnetic", "vCPU_hours": 5.2, "longest_run": "Our DFT code, r²SCAN0 relaxation (14 atoms, 4×4×4 k-mesh, spin-polarised, 5 steps): 5.0 min on 16 vCPUs (AMD EPYC)"}, {"method": "r²SCANh", "program": "our DFT code", "values": {"formation energy": -2.568}, "magnetic_order": "antiferromagnetic", "vCPU_hours": 5.3, "longest_run": "Our DFT code, r²SCANh relaxation (28 atoms, 32 k-points, spin-polarised, 5 steps): 6.9 min on 16 vCPUs (AMD EPYC)"}], "the RPA": [{"method": "RPA", "program": "VASP 6.6.1", "structure_from": "r²SCAN", "magnetic_order_of_its_ground_state": "antiferromagnetic, undecided", "uncertainty_of_the_calculation": {"formation energy": 0.03, "cohesive energy": 0.05}, "notes": ["In our tests on six magnetic compounds with O, S or F and no f element, VASP's RPA missed the measured formation enthalpies by 0.05 eV per atom on average (r²SCAN by 0.08), and bound one of them markedly too weakly.", "The RPA's orbitals, r²SCAN's and not PBEsol's, were chosen here partly because they matched measured energies and volumes slightly better, in tests that may have included this crystal."], "values": {"formation energy": -2.59, "cohesive energy": 5.38}}]}, "without_a_value": [{"methods": ["AM05 in VASP"], "why": "It ran, and gave no value of this that we count. Its report says: Elemental O couldn't be calculated in AM05, so there is no formation energy."}, {"methods": ["r²SCAN-L in VASP"], "why": "Our set-up doesn't run it."}, {"methods": ["OFR2 in VASP"], "why": "Our set-up doesn't run it."}, {"methods": ["AFQMC on cohesion, on r²SCAN in our DFT code"], "why": "Our set-up doesn't run it: As it's set up here, AFQMC walks closed shells at one k-point, so it takes only an insulator without moments, and this crystal isn't one."}, {"methods": ["diffusion Monte Carlo on cohesion, on r²SCAN in our DFT code"], "why": "Our set-up doesn't run it: As it's set up here, diffusion Monte Carlo takes only an insulator without moments, and this crystal isn't one."}], "notes_on_the_results": {"notes_on_several_methods": [{"methods": ["MS2", "revTPSS", "r²SCAN in VASP 6.6.1", "r²SCAN+D3", "r²SCAN+D4", "r²SCAN+rVV10", "r²SCAN+U"], "note": "Its relaxed structure has space group I4_1/amd."}]}}